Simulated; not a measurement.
{"formula": "PtSe2", "space_group": "P-3m1", "property": "the optical frequencies, with the atoms that move in each", "method": {"name": "lattice dynamics at Γ, starting from the crystal as relaxed in optB86b-vdW", "program": "VASP 6.6.1", "run_in": "optB86b-vdW", "as_run": ["VASP calculated the vibrations at Γ from displacements in optB86b-vdW, for the relaxed crystal."], "in_general": "The harmonic frequencies at the zone centre of the primitive cell are calculated in the ground state's own method and magnetic order, for a metal or an insulator. They leave out the longitudinal shift, anharmonicity and the rest of the zone, so they can't show that a crystal is stable. Against 15 or more crystals' measurements, r²SCAN's and HSE06's highest frequency was typically 2 or 3% off, more if soft. Our DFT code gives the force constants, or VASP the forces on displaced atoms, from which our own scripts take them. The scripts impose the crystal's symmetry and the acoustic sum rule, and find the modes."}, "notes": ["VASP calculated the vibrations at Γ from displacements in optB86b-vdW, for the relaxed crystal."], "values": {"lowest_optical_vibration_at_Γ_in_cm⁻¹": 159, "highest_vibration_at_Γ_without_the_longitudinal_shift_in_cm⁻¹": 213}, "structure": {"cell": {"a": 3.781, "c": 4.99}, "sites": [["Pt", "1a", 0, 0, 0], ["Se", "2d", "1/3", "2/3", 0.2592]], "relaxed_in": "optB86b-vdW", "starting_structure": "a measured one from the Crystallography Open Database"}, "notes_on_the_results": {"notes": ["Optical vibrations at Γ in cm⁻¹, each with the element that has the largest share of its kinetic energy: 159 (×2, 100% Se), 198 (100% Se), 207 (×2, 55% Se), 213 (55% Se).", "Each element's frequency in cm⁻¹, if one of its atoms moved in every primitive cell, all in step, with the other atoms held, as a root mean square over sites and directions: Pt 140 and Se 164. That leaves out the forces between an atom and its own copies, the nearest 3.8 Å away, so an atom that moved alone could be far faster. The root mean square of all the frequencies at Γ, with the three acoustic ones as zero, is 157 cm⁻¹."]}, "run_times": {"this_calculation": ["VASP, optB86b-vdW forces in one displaced cell for Γ phonons, 3 runs (3 atoms, 3,757 k-points): 2.4 to 2.7 min each on 16 vCPUs, summing to 7.6 min."]}}